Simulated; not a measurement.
{"formula": "C13H14O5", "space_group": "P2_1", "property": "Bader charges", "method": {"name": "r²SCAN+rVV10, with Bader's analysis of the density", "program": "our DFT code", "known_error": "In our tests on over 100 crystals, our DFT code's and VASP's mean charges of an element differed by 0.01 e in the median, and by about 0.3 e at most, in perchlorates, where our DFT code's match a calculation with all the electrons."}, "notes": ["Sites are numbered by element in the order of the structure's list, and are given only where an element's atoms differ by 0.05 e or more.", "A Bader charge is not an oxidation state: in a salt it's usually smaller, and in an alloy it also counts how the atoms share the space.", "Our own script averages the atoms' charges, and gives any maximum of the density on a bond between two like atoms of a non-metal or metalloid to those atoms.", "The remaining notes are on the crystal's structure and ground state.", "In a crystal of molecules, the gap in r²SCAN+rVV10 was typically 35 to 45% narrower than by G₀W₀ in our tests."], "structure": {"cell": {"a": 8.873, "b": 5.799, "c": 12.3, "beta": 107.29}, "sites": [["C", "2a", 0.055, 0, 0.3865], ["C", "2a", 0.1189, 0.795, 0.3605], ["C", "2a", 0.1105, 0.5665, 0.6779], ["C", "2a", 0.1469, 0.1422, 0.4721], ["C", "2a", 0.1654, 0.2047, 0.0138], ["C", "2a", 0.2388, 0.8469, 0.9538], ["C", "2a", 0.2384, 0.1041, 0.1314], ["C", "2a", 0.2588, 0.74, 0.8479], ["C", "2a", 0.2725, 0.733, 0.4201], ["C", "2a", 0.2735, 0.2839, 0.2235], ["C", "2a", 0.3001, 0.0795, 0.5327], ["C", "2a", 0.3628, 0.8742, 0.5066], ["C", "2a", 0.388, 0.8446, 0.0531], ["H", "2a", 0.0466, 0.6831, 0.2945], ["H", "2a", 0.0967, 0.3022, 0.491], ["H", "2a", 0.1503, 0.747, 0.9794], ["H", "2a", 0.1542, 0.9769, 0.145], ["H", "2a", 0.1665, 0.6626, 0.6232], ["H", "2a", 0.1812, 0.4113, 0.7095], ["H", "2a", 0.1639, 0.3697, 0.2223], ["H", "2a", 0.3212, 0.5725, 0.4007], ["H", "2a", 0.32, 0.575, 0.8709], ["H", "2a", 0.3301, 0.8521, 0.8104], ["H", "2a", 0.3214, 0.199, 0.3056], ["H", "2a", 0.3702, 0.19, 0.6002], ["H", "2a", 0.3578, 0.4102, 0.2106], ["H", "2a", 0.4812, 0.8215, 0.5539], ["O", "2a", 0.0974, 0.3881, 0.9973], ["O", "2a", 0.1057, 0.7057, 0.7722], ["O", "2a", 0.1778, 0.078, 0.9269], ["O", "2a", 0.3858, 0.9864, 0.1385], ["O", "2a", 0.5001, 0.7212, 0.0608]], "relaxed_in": "r²SCAN+rVV10", "starting_structure": "a measured one from the Crystallography Open Database"}, "values": {"mean_charges_e": {"C": 0.38, "H": 0.06, "O": -1.16}, "charges_of_unlike_sites_e": {"C1": -0.01, "C2": -0.05, "C3": 0.51, "C4": -0.05, "C5": 1.68, "C6": 0.42, "C7": 0.43, "C8": 0.54, "C9": -0.05, "C10": 0.0, "C11": -0.05, "C12": -0.05, "C13": 1.68, "H1": 0.07, "H2": 0.06, "H3": 0.14, "H4": 0.11, "H5": 0.03, "H6": 0.03, "H7": 0.07, "H8": 0.05, "H9": 0.07, "H10": 0.05, "H11": 0.03, "H12": 0.05, "H13": 0.03, "H14": 0.04, "O1": -1.23, "O2": -1.11, "O3": -1.12, "O4": -1.13, "O5": -1.22}, "mean_basin_volumes_Å3": {"C": 8.9, "H": 6.6, "O": 15.9}}, "ground_state": {"method": "r²SCAN+rVV10", "program": "our DFT code", "energy_above_hull_meV_per_atom": 224, "magnetic_order": "none"}, "notes_on_the_results": {"notes": ["The basins leave out 5% of the cell, where the density is under 0.001 electrons per bohr³."]}, "run_times": {"this_property": ["Our DFT code, r²SCAN+rVV10 single point with Bader charges (64 atoms, 72 k-points): 60 s on 16 vCPUs (Intel Xeon)."]}}